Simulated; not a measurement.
{"formula": "Li4Sc3InS8", "space_group": "R-3m", "property": "refractive index and optical absorption", "method": {"name": "r²SCAN by independent particles, moved to HSE06's gap, without excitons, local fields, phonons or spin–orbit coupling", "program": "dft", "known_error": "In our tests on 54 crystals with direct gaps over 1.2 eV, it missed the refractive index measured below the gap by 3% on average, while Abbe numbers were about a quarter too high, and absorption near the edge was often only half the measured."}, "notes": ["The onsets share the error of HSE06's gap. In our tests on 150 semiconductors to which it gave 1 to 4 eV, HSE06 missed the measured gap by 0.3 eV on average, and was up to about 1 eV too narrow in ionic ones.", "The remaining notes are on the crystal's structure and ground state.", "The gap in r²SCAN is typically 20 to 30% too narrow, by our tests."], "structure": {"cell": {"a": 7.413, "c": 18.333}, "sites": [["Li", "3a", 0, 0, 0], ["Li", "9e", 0.5, 0, 0], ["Sc", "9d", 0.5, 0, 0.5], ["In", "3b", 0, 0, 0.5], ["S", "6c", 0, 0, 0.2459], ["S", "18h", 0.1649, 0.8351, 0.086]], "relaxed_in": "r²SCAN", "starting_structure": "a calculated one from the Alexandria database"}, "values": {"refractive_index_at_long_wavelengths": 2.48, "electronic_permittivity": 6.15, "refractive_index_at_589_nm": 2.67, "refractive_index_at_589_nm_by_polarisation": {"across c": 2.74, "along c": 2.52}, "birefringence_at_long_wavelengths": 0.144, "birefringence_at_589_nm": 0.217, "abbe_number": null, "onset_of_direct_absorption_at_1_per_μm_eV": 2.42, "onset_above_band_gap_eV": 0.11, "onset_of_direct_absorption_at_10_per_μm_eV": 3.36, "direct_absorption_at_589_nm_per_μm": 0, "efficiency_of_an_ideal_solar_cell_0.5_μm_thick_by_direct_absorption_percent": 12.4}, "ground_state": {"method": "r²SCAN", "program": "dft", "energy_above_hull_meV_per_atom": 24, "magnetic_order": "none"}, "notes_on_the_results": {"notes": ["Every transition is moved up by 0.56 eV, which makes the least direct gap 2.31 eV, as in HSE06. That is also its band gap. The calculated cell is nearly 4 copies of a smaller one, whose bands it folds together, so the least direct gap here may be an indirect gap of that smaller cell.", "The transition across r²SCAN's least direct gap, at Γ in this cell's folded zone, is weak: its Kane energy 2|p|²/m is 0.66 eV, as a mean over polarisations (0.98 across c and 0.00 along c). That is summed over the 2 transitions within about 0.03 eV of the lowest. The first transition at that point whose mean Kane energy is 1 eV or more lies 0.46 eV higher.", "Some polarisation reaches 1 per μm at 2.38 eV, and at 2.61 eV all of them do, a spread of 0.24 eV. By axis, it is first reached at 2.38 eV across c and 2.61 eV along c. In between, the strongest absorption falls back to 1.6 per μm, at 2.61 eV.", "Up to 9 eV, the mean ε₂, smoothed by 0.1 eV, has peaks of 7.1 at 4.1 eV, 9.3 at 6.0 eV and 8.5 at 7.1 eV.", "The mean index rises by 0.1669 from 656 to 486 nm, for an Abbe number of 10.0, which doesn't count, since the crystal absorbs at or near those wavelengths.", "Sunlight (AM1.5G) offers 8.8 mA/cm² above the band gap of 2.31 eV, of which a film 500 nm thick on a mirror, with no reflection at its front, absorbs 6.8. With only the radiative loss of a perfect absorber with that gap, a film's efficiency would be 12.4%."]}, "run_times": {"this_property": ["HSE06 single point with band energies (16 atoms, 3×3×3 k-mesh, bands at 4 k-points): 36 s on 16 vCPUs (Intel Xeon).", "r²SCAN single point with independent-particle optics (16 atoms, 4×4×4 k-mesh, 126 bands, k·p interpolation between the k-points): 56 s on 4 vCPUs (Intel Xeon).", "r²SCAN single point with independent-particle optics (16 atoms, 4×4×4 k-mesh, 1 k-point for the optics, 41 empty bands): 19 s on 4 vCPUs (Intel Xeon).", "Together these used 15 vCPU-minutes."]}}